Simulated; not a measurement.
{"formula": "RhBi2", "space_group": "Pnnm", "property": "electric field gradients and quadrupole couplings", "method": {"name": "r²SCAN+rVV10", "program": "dft", "known_error": "In our tests on 74 crystals, 83 quadrupole couplings of various elements lay typically 10% from the measured ones, and within 25% four times in five, though small ones can be far off."}, "notes": ["The gradients are for atoms at rest. Vzz is the tensor's principal value of largest size. A coupling is the size of eQVzz/h, for the isotope's tabulated quadrupole moment Q (Stone, IAEA, INDC(NDS)-0833, 2021, and for Bi arXiv:2503.19488). The gradients are calculated with harder PAW data than usual, which can change the gradients at elements other than Bi by about a tenth.", "Spin–orbit coupling is left out, which can move the gradients at and beside Bi. In our tests it moved some heavy elements' by next to nothing, and Bi's in Bi₂Se₃ by over half.", "The remaining notes are on the crystal's structure and ground state.", "A measured crystal that otherwise matches it is reported with a distortion to a lower symmetry, which the calculated one lacks."], "caution": "Some of these results are doubtful; see the notes after them.", "values": {"sites": {"Rh": {"Vzz_1e21_V_per_m2": 4.5, "asymmetry": 0.55}, "Bi": {"Vzz_1e21_V_per_m2": -40.0, "asymmetry": 0.37, "Vzz_axis": "at 15° to its shortest bond (to Rh)", "isotope": "209Bi", "quadrupole_coupling_size_MHz": 408, "highest_NQR_line_MHz": 67.2}}}, "structure": {"cell": {"a": 5.933, "b": 6.847, "c": 3.615}, "sites": [["Rh", "2a", 0, 0, 0], ["Bi", "4g", 0.1984, 0.3575, 0]], "relaxed_in": "r²SCAN+rVV10", "starting_structure": "a calculated one from the Open Quantum Materials Database"}, "ground_state": {"method": "r²SCAN+rVV10", "program": "dft", "energy_above_hull_meV_per_atom": 12, "magnetic_order": "none"}, "notes_on_the_results": {"notes": ["By Löwdin's projections, Bi's p orbital along the axis of Vzz holds 1.14 electrons, and the two across it 1.00 each on average. These counts move charge from anions to cations, so they compare only between sites with like neighbours, and to about 0.03 electron. In our tests an imbalance of under 0.2 electron followed the gradient poorly.", "At Rh, a coarser mesh of k-points may change the gradient by up to a quarter, or by 0.04 × 10²¹ V/m² where it is small.", "The remaining notes are on the crystal's structure and ground state.", "The crystal lies 12 meV per atom above another structure of this formula, a measured one (COD 1540264) in space group P2_1/c."]}, "run_times": {"this_property": ["r²SCAN+rVV10 single point with electric field gradients, 2 runs (6 atoms, 800 eV cutoff): 24 s (2,660 k-points) and 37 s (1,248 k-points) on 16 vCPUs.", "r²SCAN+rVV10 single point (6 atoms, 588 k-points): 31 s on 4 vCPUs (Intel Xeon).", "Together these used 18 vCPU-minutes."]}}